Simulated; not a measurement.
{"formula": "CaFe4B4", "space_group": "P4_2/n", "property": "altermagnetism and spin splitting", "method": {"name": "r²SCAN", "program": "dft", "known_error": "Its classing of a given order agreed with a second analysis for all 137 antiferromagnets in our tests, so it is as sure as the calculated order and structure."}, "notes": ["The remaining notes are on the crystal's structure and ground state.", "r²SCAN puts the magnetic metals Cr, Fe and Co too low in energy beside many of their compounds, so one that has been made can seem unstable, most of all where that element is among its competing phases.", "r²SCAN can give a metal moments that are too large, or that the real one lacks, and can choose the wrong order."], "structure": {"origin_choice": 2, "cell": {"a": 7.016, "c": 3.868}, "sites": [["Ca", "2a", 0.25, 0.25, 0.25], ["Fe", "8g", 0.1182, 0.6304, 0.1316], ["B", "8g", 0.0567, 0.9211, 0.1367]], "relaxed_in": "r²SCAN", "starting_structure": "a calculated one from the Alexandria database"}, "values": {"is_altermagnet": false, "largest_spin_moment_within_a_sphere_μB": 1.82, "best_other_order_less_best_altermagnet_meV_per_magnetic_atom": -101}, "ground_state": {"method": "r²SCAN", "program": "dft", "energy_above_hull_meV_per_atom": 37, "magnetic_order": "antiferromagnetic"}, "notes_on_the_results": {"notes": ["In the calculated order, spins are opposed in all of the Fe–Fe pairs at 2.50 Å and in half at 2.62 Å. The real crystal's pattern can be another.", "It isn't an altermagnet, since a translation takes one spin's atoms to the other's, which makes the two spins' bands the same at every k-point. Of the orders that were searched, the best altermagnet lies 101 meV per Fe higher. That compares the best order of each sort on the structure and k-points of the search's rougher runs, and so leaves out what each gains by relaxing."]}}